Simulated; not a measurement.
{"formula": "ZrPt3", "space_group": "P6_3/mmc", "property": "plasma frequency and Fermi velocity", "method": {"name": "r²SCAN", "program": "The DFT code and BoltzTraP2 26.3.1", "known_error": "In our tests on 28 metals, its plasma frequencies missed the measured ones by 13% in the median and were mostly too high, most of all in the magnets Fe and FeSn, at 1.7 and 2.6 times the measured."}, "notes": ["BoltzTraP2 interpolated the bands from 76 irreducible k-points. The sums over the Fermi surface are at 300 K, without spin–orbit coupling. The plasma frequency is Drude's, unscreened. All electrons are taken to have one mean free path λ, which isn't calculated. Correlations that make electrons heavier are left out."], "structure": {"cell": {"a": 5.688, "c": 9.296}, "sites": [["Zr", "2a", 0, 0, 0], ["Zr", "2c", "1/3", "2/3", 0.25], ["Pt", "6g", 0.5, 0, 0], ["Pt", "6h", 0.8298, 0.6596, 0.25]], "relaxed_in": "r²SCAN", "starting_structure": "a calculated one from the Materials Project"}, "values": {"plasma_frequency_eV": 2.2, "rms_fermi_velocity_1e5_m_per_s": 5.36, "resistivity_times_mean_free_path_1e-16_ohm_m2": 60.6, "lowest_plasma_frequency_eV": 1.96, "highest_plasma_frequency_eV": 2.61, "resistivity_times_mean_free_path_along_best_axis_1e-16_ohm_m2": 39.7, "resistivity_times_mean_free_path_along_worst_axis_1e-16_ohm_m2": 82.2}, "ground_state": {"method": "r²SCAN", "program": "dft", "energy_above_hull_meV_per_atom": 0, "magnetic_order": "none"}, "notes_on_the_results": {"notes": ["The plasma frequency is 1.96 eV in the ab plane and 2.61 along c, with a root mean square of 2.20.", "The resistivity times λ is 82.2 × 10⁻¹⁶ Ω m² in the ab plane and 39.7 along c, with a harmonic mean of 60.6."]}, "run_times": {"this_property": ["r²SCAN single point with band energies, 3 runs (16 atoms, 245 k-points): from 10 s (bands at 30 k-points) to 26 s (bands at 320 k-points) on 16 vCPUs, summing to 61 s.", "BoltzTraP2, band interpolation and Boltzmann transport, 2 runs (16 atoms, 12 bands): 3 s (30 irreducible k-points) and 4 s (76 irreducible k-points) on 4 vCPUs (Intel Xeon).", "Together these used 17 vCPU-minutes."]}}